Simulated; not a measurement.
{"formula": "SrCoSbO5", "space_group": "C2/c", "property": "band gap", "method": {"name": "HSE06, without phonons or spin–orbit coupling, but for the values that name the coupling", "program": "dft", "known_error": "In our tests on 44 magnetic insulators of 3d metals, HSE06 missed the measured gap, mostly an edge of absorption, by 0.7 eV on average, and was usually too wide."}, "notes": ["Whether the gap is direct is judged in the zone of the magnetic cell, which is twice as large as the crystal's primitive cell and folds its bands.", "Excitations within a partly filled d shell can absorb light far below this gap.", "That is with the moments along c, and is only an estimate, since a magnet's band edges may be other states in the two methods.", "The remaining notes are on the crystal's structure and ground state.", "r²SCAN+U can choose the wrong magnetic order, or give one to a crystal that really has none."], "structure": {"cell": {"a": 6.695, "b": 9.399, "c": 7.34, "beta": 111.77}, "sites": [["Sr", "4e", 0, 0.334, 0.25], ["Co", "4e", 0, 0.6823, 0.25], ["Sb", "4a", 0, 0, 0], ["O", "4e", 0, 0.0721, 0.25], ["O", "8f", 0.0955, 0.1951, 0.5988], ["O", "8f", 0.1908, 0.4426, 0.9256]], "relaxed_in": "r²SCAN+U (U = 2.3 eV on Co)", "starting_structure": "a calculated one from the Alexandria database"}, "values": {"band_gap_eV": 3.06, "gap_type": "indirect", "least_direct_gap_eV": 3.14, "band_gap_with_spin_orbit_eV": 3.06, "sizes_of_the_largest_moments_within_atomic_spheres_μB": {"Co": 2.93, "O": 0.18}}, "ground_state": {"method": "r²SCAN+U", "program": "dft", "energy_above_hull_meV_per_atom": 57, "band_gap_eV": 1.66, "band_gap_with_spin_orbit_eV": 1.66, "magnetic_order": "antiferromagnetic"}, "notes_on_the_results": {"notes": ["Spin–orbit coupling doesn't change the gap in r²SCAN+U on this structure, and so is taken not to change HSE06's."]}, "run_times": {"this_property": ["HSE06 single point with band energies (32 atoms, 20 k-points, bands at 6 k-points, spin-polarised): 92 s on 16 vCPUs (AMD EPYC)."]}}